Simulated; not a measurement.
{"material": "amorphous SiO₂/largely crystalline HfO₂ with an oxide layer of 75% P and 25% Al", "family": "dipole layers between amorphous silica and largely crystalline hafnia", "design": {"dopant": "P", "codopant": "Al", "share": 25}, "added_cations_1e14_per_cm2": {"Al": 1.81, "P": 5.44}, "method": "Learned potentials made this structure. NEP89 quenched the two films, and PET-MAD relaxed them, and then, with every mass set to 25 u, melted the middle of the stack at 5000 K, held it at 3200 K for 4.5 ps, cooled it to 1400 K in 9 ps and then to 100 K, and relaxed it. r²SCAN at 500 eV (PAW, Γ point, dipole correction) then relaxed it for up to 12 steps, towards 0.12 eV/Å. Atoms tagged 0 stayed where the potentials put them, and those tagged 2 moved as one body. The undoped stacks' and crystalline oxides' values were calculated beforehand in the DFT code, with the same PAW files. A threshold shift is the vacuum step of a blank, which is the same stack with a layer of HfO₂, less this stack's. In trials with P alone, no chain of bonds joined the silica to the hafnia in 3 of 16 cells. The shift of such a cell is that of two separate faces with the oxide between them, and not of a bonded gate stack.", "check_against_measurements": "This method missed its check: for six elements, differences between mean shifts were 0.32 V off, where 0.25 was allowed and predicting no change gives 0.44. That supports a large change's direction, and not its size. The other quantities are unchecked. Measured with Al alone, in other stacks: +40 mV for each 10¹⁴/cm² (Suarez-Segovia et al., IEEE Electron Device Letters), and +0.12 V for 0.56 nm of its oxide (Zheng et al., IEEE Transactions on Electron Devices, 2022). No measured shift was compared for P.", "limits": "There is no silicon channel, gate metal or fixed charge, and the layer was put at the interface by hand. The potentials have no explicit long-range electrostatics. PET-MAD's energies favour large dipoles more than r²SCAN's do, so it probably exaggerates differences between layers. The slab's free faces can set its gap. The melt's height is fixed by an assumed volume for each oxide, which the added thickness mostly repeats.", "note": "This is one small glass. Its step scatters from glass to glass by 0.6 to 1.2 V, depending on the layer, so only the mean of many is a prediction. A state's shares are as the DFT code divides it among the atoms, and another division would give other shares.", "zero_of_the_shifts": "The blank only adds HfO₂ to HfO₂, which should shift nothing, yet its vacuum step lies 0.26 ± 0.05 V from that of the stack with no layer, for an unknown cause. So the zero of these shifts is unsure by about that much, and those from the blank were mostly more negative than the measured ones.", "threshold_shift_of_all_cells_V": {"mean": -0.291, "standard_error": 0.093, "cells": 126, "mean_from_the_stack_with_no_layer": -0.027}, "r2SCAN": {"vacuum_step_hafnia_less_silica_eV": -1.127, "slab_gap_eV": 4.12, "highest_filled_state_shares": {"O": 0.95, "Si": 0.0, "Hf": 0.02, "Al": 0.0, "P": 0.04}, "lowest_empty_state_shares": {"O": 0.38, "Si": 0.0, "Hf": 0.62, "Al": 0.0, "P": 0.0}, "threshold_shift_V": -0.466, "largest_force_left_eV_per_angstrom": 0.074, "dopants": {"Al": {"effective_coordination_number": 4.37, "oxygen_bond_angstrom": 1.803, "share_of_its_oxygens_on_Si": 0.0, "share_of_its_oxygens_on_Hf": 0.88}, "P": {"effective_coordination_number": 3.87, "oxygen_bond_angstrom": 1.538, "share_of_its_oxygens_on_Si": 0.1, "share_of_its_oxygens_on_Hf": 0.57}}, "Si_O_Si_bridges": 47, "oxygens_on_one_Si": 2, "O_O_bonds": 0}, "structure_from_the_learned_potentials": {"cell_angstrom": [10.5, 10.5, 30.0], "elements": "O O O Si O Si O Si O O O Si Si O Si O Si O O Si O O O Si Si O O O Si Si O Si O Si O Si O Si O Si O O Si O Si O O O O Si O O O O O O O O O O Si O Si O Si O O O O O Si O O O O O Hf O Hf Hf Hf Hf O O O O Hf O O Hf O O Hf O O Hf O O Hf O O O Hf O O O O Hf O Hf Hf O O O Hf O Hf O Hf O Hf O O Hf O O O O O O O O O O Hf Hf O Hf O Hf O O Hf O Al O O O O O O O P P O O O P O O O P P O P O Al O O O", "tags": "00010110010111000001011011011100011010101001101101001010110000110101000111112111221121212222221222112111212122122211121211122221211211212212211211111111111111111111111111", "positions_angstrom": [[5.747, 2.725, 7.739], [1.735, 3.892, 5.77], [0.318, 4.396, 7.917], [6.286, 3.035, 9.213], [6.294, 5.914, 7.599], [4.804, 3.698, 11.677], [1.476, 3.908, 10.163], [0.259, 4.372, 6.289], [9.318, 0.576, 5.509], [8.214, 5.372, 12.278], [5.131, 6.697, 5.503], [0.145, 8.677, 12.243], [0.631, 5.03, 9.355], [7.87, 5.158, 16.35], [8.843, 1.992, 6.169], [10.344, 5.91, 5.886], [7.461, 5.685, 8.701], [9.013, 8.357, 6.148], [1.593, 8.544, 7.873], [5.952, 9.007, 11.739], [6.5, 4.325, 5.548], [5.499, 8.967, 10.175], [10.017, 10.173, 12.312], [5.953, 2.95, 6.15], [1.626, 8.008, 9.442], [4.769, 9.078, 12.92], [3.918, 0.04, 8.735], [9.831, 5.407, 10.271], [9.779, 5.654, 11.885], [4.266, 8.957, 9.111], [9.634, 3.344, 5.679], [9.035, 6.769, 6.35], [1.346, 0.962, 8.541], [1.526, 3.573, 11.753], [5.75, 2.457, 12.277], [6.416, 5.857, 5.97], [0.742, 8.609, 10.702], [2.049, 9.017, 6.39], [6.853, 1.751, 10.024], [10.226, 0.905, 8.572], [7.034, 6.351, 10.087], [4.352, 7.884, 7.842], [3.193, 3.701, 6.498], [1.45, 6.419, 9.264], [6.852, 6.078, 11.683], [0.735, 9.336, 5.533], [3.082, 8.361, 10.02], [5.575, 5.116, 12.055], [9.304, 1.963, 7.738], [6.941, 1.5, 11.636], [8.743, 6.346, 7.923], [9.842, 10.011, 7.845], [0.725, 2.147, 12.038], [4.4, 3.028, 5.585], [6.707, 7.635, 12.157], [3.531, 5.275, 6.979], [5.003, 3.602, 10.055], [3.18, 3.562, 12.076], [7.236, 1.981, 5.834], [2.794, 10.474, 6.498], [9.833, 9.723, 6.245], [7.792, 6.409, 5.395], [9.92, 1.193, 11.693], [8.472, 1.826, 12.15], [3.943, 6.858, 6.606], [9.804, 1.008, 10.1], [7.516, 4.09, 9.018], [0.52, 4.72, 12.461], [2.828, 7.73, 5.792], [3.059, 2.506, 7.621], [2.815, 0.906, 7.85], [6.741, 10.408, 11.94], [2.194, 8.101, 21.051], [6.941, 2.432, 18.719], [3.894, 2.627, 19.283], [9.766, 1.296, 18.647], [0.476, 5.628, 24.174], [5.606, 4.451, 17.42], [9.496, 4.362, 19.405], [0.477, 1.736, 20.393], [2.227, 8.292, 23.07], [7.475, 5.629, 24.174], [7.51, 4.82, 19.331], [0.826, 3.444, 19.238], [7.477, 6.881, 22.591], [5.771, 0.294, 20.323], [9.225, 8.292, 23.073], [5.928, 2.746, 21.025], [7.474, 4.157, 22.787], [5.722, 3.041, 23.076], [0.475, 9.407, 22.787], [9.224, 4.481, 24.602], [7.477, 0.376, 24.18], [7.473, 1.63, 22.599], [1.897, 0.444, 19.747], [0.476, 0.375, 24.181], [5.73, 9.729, 24.602], [2.225, 4.479, 24.604], [7.194, 3.22, 16.872], [2.11, 7.587, 18.719], [7.478, 9.41, 22.783], [5.818, 8.034, 20.849], [7.344, 6.49, 20.497], [4.823, 7.299, 18.398], [5.72, 1.673, 24.553], [1.239, 9.18, 16.325], [2.224, 6.921, 24.542], [0.633, 7.006, 20.27], [5.725, 6.924, 24.544], [3.974, 5.628, 24.172], [5.894, 9.031, 19.035], [3.972, 4.155, 22.784], [9.223, 9.727, 24.605], [9.227, 1.671, 24.553], [2.161, 9.516, 18.252], [9.077, 8.248, 20.868], [3.727, 6.89, 20.215], [2.223, 1.669, 24.555], [8.663, 6.701, 17.128], [5.723, 4.483, 24.599], [3.841, 1.028, 20.454], [1.997, 5.55, 20.55], [3.903, 9.572, 19.375], [2.223, 3.038, 23.079], [0.475, 6.88, 22.589], [3.976, 6.881, 22.589], [2.228, 9.726, 24.6], [0.81, 8.708, 13.826], [9.228, 6.922, 24.546], [3.506, 0.293, 17.059], [9.396, 5.796, 20.788], [0.475, 1.628, 22.597], [3.644, 5.092, 18.885], [1.576, 6.895, 15.347], [9.223, 3.04, 23.078], [5.529, 3.936, 19.431], [3.972, 1.629, 22.597], [5.728, 8.292, 23.07], [10.081, 6.118, 18.367], [3.978, 0.376, 24.18], [3.98, 9.408, 22.786], [9.155, 2.84, 20.848], [7.452, 1.428, 20.408], [0.475, 4.155, 22.787], [4.494, 5.82, 17.472], [9.937, 7.221, 12.336], [5.879, 10.054, 17.281], [3.768, 5.962, 15.917], [3.159, 6.239, 13.442], [7.908, 9.93, 19.335], [5.506, 1.86, 16.343], [9.238, 3.435, 17.54], [3.081, 6.736, 14.803], [0.682, 8.212, 15.311], [9.492, 0.22, 20.896], [3.579, 8.269, 14.954], [2.252, 2.681, 21.052], [4.919, 0.472, 16.507], [0.508, 1.787, 16.491], [8.413, 1.554, 16.441], [7.485, 7.476, 18.622], [9.732, 1.92, 17.199], [9.255, 9.513, 19.966], [5.47, 5.573, 20.623], [4.965, 8.896, 14.466], [6.117, 8.138, 14.956], [2.468, 3.951, 19.72], [9.775, 7.734, 15.689], [10.441, 9.068, 19.099], [4.857, 10.38, 14.994]]}, "structure_after_r2SCAN": {"cell_angstrom": [10.5, 10.5, 30.0], "elements": "O O O Si O Si O Si O O O Si Si O Si O Si O O Si O O O Si Si O O O Si Si O Si O Si O Si O Si O Si O O Si O Si O O O O Si O O O O O O O O O O Si O Si O Si O O O O O Si O O O O O Hf O Hf Hf Hf Hf O O O O Hf O O Hf O O Hf O O Hf O O Hf O O O Hf O O O O Hf O Hf Hf O O O Hf O Hf O Hf O Hf O O Hf O O O O O O O O O O Hf Hf O Hf O Hf O O Hf O Al O O O O O O O P P O O O P O O O P P O P O Al O O O", "tags": "00010110010111000001011011011100011010101001101101001010110000110101000111112111221121212222221222112111212122122211121211122221211211212212211211111111111111111111111111", "positions_angstrom": [[5.747, 2.725, 7.739], [1.735, 3.892, 5.77], [0.318, 4.396, 7.917], [6.267, 3.064, 9.212], [6.294, 5.914, 7.599], [4.788, 3.753, 11.678], [1.473, 3.908, 10.169], [0.259, 4.372, 6.289], [9.318, 0.576, 5.509], [8.221, 5.403, 12.275], [5.131, 6.697, 5.503], [0.072, 8.766, 11.996], [0.636, 5.026, 9.353], [7.792, 5.424, 15.6], [8.843, 1.992, 6.169], [10.344, 5.91, 5.886], [7.461, 5.685, 8.701], [9.013, 8.357, 6.148], [1.593, 8.544, 7.873], [6.018, 9.024, 11.592], [6.5, 4.325, 5.548], [5.592, 8.967, 10.034], [9.829, 10.2, 12.15], [5.953, 2.95, 6.15], [1.655, 8.004, 9.409], [4.713, 9.038, 12.605], [3.918, 0.04, 8.735], [9.811, 5.383, 10.235], [9.774, 5.692, 11.837], [4.275, 8.961, 9.088], [9.634, 3.344, 5.679], [9.035, 6.769, 6.35], [1.346, 0.962, 8.541], [1.508, 3.603, 11.764], [5.734, 2.507, 12.271], [6.416, 5.857, 5.97], [0.679, 8.736, 10.491], [2.049, 9.017, 6.39], [6.803, 1.766, 10.011], [10.226, 0.905, 8.572], [7.019, 6.344, 10.08], [4.352, 7.884, 7.842], [3.193, 3.701, 6.498], [1.46, 6.414, 9.281], [6.862, 6.107, 11.68], [0.735, 9.336, 5.533], [3.103, 8.36, 10.015], [5.573, 5.164, 12.083], [9.304, 1.963, 7.738], [6.911, 1.541, 11.62], [8.743, 6.346, 7.923], [9.842, 10.011, 7.845], [0.687, 2.181, 12.045], [4.4, 3.028, 5.585], [6.784, 7.687, 12.098], [3.531, 5.275, 6.979], [5.003, 3.666, 10.057], [3.168, 3.608, 12.086], [7.236, 1.981, 5.834], [2.794, 10.474, 6.498], [9.833, 9.723, 6.245], [7.792, 6.409, 5.395], [9.86, 1.268, 11.67], [8.424, 1.919, 12.134], [3.943, 6.858, 6.606], [9.785, 1.127, 10.074], [7.516, 4.09, 9.018], [0.5, 4.765, 12.442], [2.828, 7.73, 5.792], [3.059, 2.506, 7.621], [2.815, 0.906, 7.85], [6.74, 10.442, 11.89], [2.145, 8.378, 20.319], [6.909, 2.718, 17.982], [3.869, 2.885, 18.571], [9.647, 1.616, 17.968], [0.454, 5.897, 23.443], [5.57, 4.713, 16.71], [9.446, 4.608, 18.611], [0.443, 2.022, 19.683], [2.205, 8.561, 22.338], [7.453, 5.898, 23.443], [7.476, 5.091, 18.59], [0.793, 3.708, 18.487], [7.455, 7.15, 21.86], [5.761, 0.566, 19.607], [9.203, 8.561, 22.341], [5.906, 3.003, 20.292], [7.452, 4.426, 22.056], [5.701, 3.31, 22.345], [0.453, 9.676, 22.056], [9.202, 4.75, 23.87], [7.455, 0.645, 23.449], [7.451, 1.899, 21.868], [1.878, 0.723, 19.114], [0.454, 0.644, 23.45], [5.708, 9.998, 23.871], [2.204, 4.748, 23.873], [7.126, 3.486, 16.113], [2.081, 7.788, 18.023], [7.456, 9.679, 22.052], [5.812, 8.297, 20.145], [7.322, 6.741, 19.788], [4.776, 7.562, 17.674], [5.698, 1.942, 23.822], [1.192, 9.448, 15.836], [2.202, 7.19, 23.811], [0.604, 7.234, 19.554], [5.703, 7.193, 23.813], [3.952, 5.897, 23.441], [5.88, 9.284, 18.346], [3.95, 4.424, 22.053], [9.201, 9.996, 23.874], [9.205, 1.94, 23.822], [2.135, 9.754, 17.694], [9.054, 8.508, 20.142], [3.693, 7.159, 19.5], [2.201, 1.938, 23.824], [8.526, 6.968, 16.415], [5.701, 4.752, 23.867], [3.844, 1.306, 19.76], [1.971, 5.799, 19.845], [3.884, 9.781, 18.745], [2.201, 3.307, 22.348], [0.453, 7.149, 21.858], [3.954, 7.15, 21.858], [2.206, 9.995, 23.869], [0.95, 8.892, 13.409], [9.206, 7.191, 23.815], [3.428, 0.641, 16.503], [9.389, 6.032, 20.021], [0.453, 1.897, 21.866], [3.62, 5.35, 18.19], [1.456, 7.083, 14.978], [9.201, 3.309, 22.347], [5.497, 4.207, 18.716], [3.95, 1.898, 21.866], [5.706, 8.561, 22.339], [9.983, 6.375, 17.591], [3.956, 0.645, 23.449], [3.958, 9.677, 22.055], [9.126, 3.127, 20.125], [7.443, 1.702, 19.658], [0.453, 4.424, 22.056], [4.455, 6.068, 16.774], [9.922, 7.29, 12.16], [5.826, 10.466, 16.708], [3.642, 6.003, 15.248], [2.868, 6.596, 12.878], [7.899, 10.184, 18.614], [5.383, 2.173, 15.609], [9.192, 3.685, 16.725], [2.902, 6.918, 14.295], [0.646, 8.448, 14.87], [9.463, 0.488, 20.197], [3.472, 8.407, 14.619], [2.215, 2.976, 20.323], [4.823, 0.801, 15.915], [0.389, 1.91, 15.774], [8.297, 1.76, 15.749], [7.418, 7.742, 17.939], [9.624, 2.142, 16.473], [9.237, 9.785, 19.26], [5.451, 5.84, 19.908], [4.861, 9.018, 14.155], [5.994, 8.312, 14.764], [2.43, 4.214, 18.985], [9.688, 8.086, 15.105], [10.436, 9.368, 18.406], [4.732, 10.552, 14.475]]}, "run_times": ["melt and quench of 2 cells with the learned potential PET-MAD, 64 runs (170 atoms): 2,314 to 6,516 s each on 4 vCPUs (AMD EPYC, Intel Xeon).", "r²SCAN relaxation, 128 runs (170 atoms): 113 to 1,440 s each on 16 vCPUs (AMD EPYC, Intel Xeon).", "HSE06 single point, 3 runs (170 atoms): 576 to 967 s each on 16 vCPUs (AMD EPYC, Intel Xeon)."]}